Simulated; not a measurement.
{"title": "Cl* + H* → HCl(g), with one atom from each of two neighbouring top atoms that aren't dimerised (GeH–Cl and GeH–H) on otherwise H-covered Ge(001)-2×1, strained by −1.5% in its plane", "sort": "recombinative desorption", "process": "epitaxy on Ge from the vapour, or its doping, pretreatment or contamination", "equation": "Cl* + H* → HCl(g)", "surface": "H-covered Ge(001)-2×1, strained by −1.5% in its plane: rows of dimers, of which one in eight is opened into two units like those of the dihydride. Each dangling bond bears H, except at the reacting site. The site is two neighbouring top atoms that aren't dimerised (Ge and Ge), of which the first bears Cl and the second H. Each also has an outer H. In this step one atom leaves each of the two, so that they can dimerise. Both can instead leave one of them, which for H₂ on Si has a far lower barrier, so this needn't be the face's own. In the equation, * marks a group on the surface.", "series": [{"series": "recombinative desorption, as the strain changes (reaction: Cl* + H* → HCl(g); crystal: Ge; face: (001)-2×1; cover of the other sites: H; with one atom from each of two neighbouring top atoms that aren't dimerised (GeH–Cl and GeH–H))", "what_changes": "the strain", "here": "strained by −1.5% in its plane"}, {"series": "recombinative desorption, as the crystal changes (reaction: Cl* + H* → HCl(g); face: (001)-2×1; cover of the other sites: H; site: two neighbouring top atoms that aren't dimerised; strain: strained by −1.5% in its plane)", "what_changes": "the crystal", "here": "Ge, with one atom from each of two neighbouring top atoms that aren't dimerised (GeH–Cl and GeH–H)"}, {"series": "recombinative desorption, as the site changes (reaction: Cl* + H* → HCl(g); crystal: Ge; face: (001)-2×1; cover of the other sites: H; strain: strained by −1.5% in its plane)", "what_changes": "the site", "here": "with one atom from each of two neighbouring top atoms that aren't dimerised (GeH–Cl and GeH–H)"}, {"series": "recombinative desorption, as the reaction changes (crystal: Ge; face: (001)-2×1; cover of the other sites: H; site: two neighbouring top atoms that aren't dimerised; strain: strained by −1.5% in its plane)", "what_changes": "the reaction", "here": "Cl* + H* → HCl(g), with one atom from each of two neighbouring top atoms that aren't dimerised (GeH–Cl and GeH–H)"}], "method": {"slab": "The slab has 7 atomic layers, and was built, before its strain, at the bulk's r²SCAN+rVV10 lattice constants. Its lowest two layers are held, as is the underside's ending of H. The top's reconstruction and cover were chosen, and weren't tested against others. For this record DFT relaxed all but the 64 held atoms of the slab's 162 (Ge₁₁₂H₄₉Cl), in a periodic cell of 15.76 by 15.76 Å at 90° (2.48 nm²) that is 25 Å high.", "dft": "Plane-wave PAW DFT in our DFT code, with a cutoff of 510 eV (around which the plane waves fade out), the single k-point (0.25, 0.25), Gaussian smearing of 0.02 eV and a dipole correction. Each gas is one molecule in a box, at the same cutoff. Structures were converged on r²SCAN+rVV10's own forces, to 0.03 eV/Å unless a doubt says otherwise, by our optimiser, in which a learned potential only chooses the next point. Each energy is then a single point with a search for lower electronic states, magnetic ones included. The values in HSE06-D3(BJ), rev-vdW-DF2 and RPBE are such single points on r²SCAN+rVV10's structures, and not those methods' own minima or saddles. RPBE has no dispersion term, so can put a state that dispersion binds, as it does a large adsorbed molecule, far too high.", "search": "Paths were searched with the potential PET-MAD (PET-MAD-S 1.6, learned from r²SCAN without spin), with D3(BJ) added. From 1 choice of reacting atoms it relaxed 283 poses with the bonds half made, tried to climb from 1 of them to saddles, and drove the bonds from 30 other starts, and found 31 paths, repeats included. 2 of the lowest paths were then tried in DFT. The record gives one that runs downhill from the gas if there is one, and otherwise the lowest, preferring those without side reactions. Each saddle has a negative curvature in DFT, and was followed down on both sides. A lower path, or another reaction altogether, may exist.", "clusters": "A value “on a cluster” is the slab's in HSE06-D3(BJ), plus the named method's less HSE06-D3(BJ)'s on H15ClGe9, which is cut from each structure around the reacting atoms, with H on its 12 cut bonds. A gas is its own cluster. Those runs are our DFT code's, all-electron and scalar-relativistic, with the functionals in x2c-TZVPPall with added diffuse functions, and with no counterpoise correction. Whatever the cluster leaves out, such as most of a molecule's binding by dispersion, stays the hybrid's. As a test of the cut, the change from r²SCAN+rVV10 to HSE06-D3(BJ) in the reaction energy differs by 0.03 eV between cluster and slab, or 5% of that value.", "zero_point_terms": "They are harmonic, from the vibrations of 10 atoms at and around the reacting bonds, with all the others held. Each is for r²SCAN+rVV10's own states, and needn't suit a method whose value is between others."}, "known_errors": ["This sort of step missed our check against measurements. Against 6 measured barriers to the desorption of H₂ from Si, Ge and diamond, and of HCl and HBr from Ge, with zero-point terms added and the lowest of our mechanisms for each, r²SCAN+rVV10 was off by 0.33 eV on average (15% of their mean size), and too high in 4. On the same structures the error was 0.34 eV (15%) in HSE06-D3(BJ), 0.43 eV (19%) in rev-vdW-DF2, 0.49 eV (21%) in RPBE. Of 8 differences over 0.3 eV between those cases, r²SCAN+rVV10 had the right sign in 8, and was off by 0.63 eV (39%) on average. Most of the references rest on desorption peaks with an assumed prefactor, and are uncertain by about 15%. The largest misses, on diamond, are each for one mechanism. ", "In 94 random steps of this kind, a second search with two to four times the tries found a path more than 0.1 eV lower, or one with no barrier, in 6, where barriers averaged 1.0 eV. Six slower ones hadn't ended, and neither search can find a mechanism that wasn't among its routes.", "On our structures, mostly of non-metals, VASP's single points repeated 133 of r²SCAN+rVV10's barriers to 0.008 eV on average (1% of their mean size), and 159 reaction energies to 0.012 eV (1%). A finer k-mesh moved such values by under 0.01 eV on average (under 1%), and by 0.17 eV at most.", "Energies are electronic ones, extrapolated to no smearing, with no zero-point, thermal or entropy terms and no spin–orbit coupling. They hold for this slab and coverage, and the slab's size wasn't varied for this case."], "reacting_bonds": {"site_and_mechanism": "the two groups join and leave", "bonds_to_form": ["Cl162–H161"], "bonds_to_break": ["Ge12–H161"], "pairs_that_the_search_drew_together": ["Ge11–Ge12"], "bonds_free_to_break_or_stay": ["Ge11–Cl162"]}, "outcome": "One saddle was found on the path.", "values": [{"quantity": "barrier", "definition": "The energy of the saddle less that of the surface before the step.", "eV": null}, {"quantity": "reverse barrier", "definition": "The energy of the saddle less that of the path's end.", "eV": null}, {"quantity": "reaction energy", "definition": "The energy of the products apart less that of the surface before the step. It's negative where the step releases energy. The surface after was relaxed from this path's end, and may not be in its lowest form.", "eV": {"r²SCAN+rVV10": 0.54, "HSE06-D3(BJ)": 0.56, "rev-vdW-DF2": 0.48, "RPBE": 0.09, "ωB97M-V on a cluster": 0.58}, "agreement": "The slab's 3 methods with dispersion agree on the sign, and span 0.08 eV, or 15% of r²SCAN+rVV10's value. RPBE, without dispersion, has the same sign as r²SCAN+rVV10.", "zero_point_term_to_add_eV": {"r²SCAN+rVV10": -0.06}}, {"quantity": "reaction energy before anything leaves", "definition": "The energy of the path's end less that of the surface before the step.", "eV": {"r²SCAN+rVV10": 0.38, "HSE06-D3(BJ)": 0.36, "rev-vdW-DF2": 0.33, "RPBE": 0.16, "ωB97M-V on a cluster": 0.42}, "agreement": "The slab's 3 methods with dispersion agree on the sign, and span 0.05 eV, or 13% of r²SCAN+rVV10's value. RPBE, without dispersion, has the same sign as r²SCAN+rVV10.", "zero_point_term_to_add_eV": {"r²SCAN+rVV10": -0.03}}, {"quantity": "desorption energy of what leaves", "definition": "The energy of the products apart less that of the path's end. It includes the surface's relaxation afterwards, and no barrier to it was searched for.", "eV": {"r²SCAN+rVV10": 0.16, "HSE06-D3(BJ)": 0.19, "rev-vdW-DF2": 0.14, "RPBE": -0.07, "ωB97M-V on a cluster": 0.15}, "agreement": "The slab's 3 methods with dispersion agree on the sign, and span 0.05 eV, or 31% of r²SCAN+rVV10's value. RPBE, without dispersion, has the opposite sign to r²SCAN+rVV10.", "zero_point_term_to_add_eV": {"r²SCAN+rVV10": -0.03}}], "notes": ["No rate is given, since the barrier or the vibrations that were calculated don't support one."], "states": {"about": "All of these are r²SCAN+rVV10's, unless a key names another method. An atom's number is its place in the cell, and a bonded neighbour is any atom within about 1.3 times the sum of the covalent radii, which at a saddle can be a mere contact. Energies count from the surface before the step, with any arriving gas far away. An imaginary wavenumber is from DFT's curvature along a direction that the optimiser's model gave, so its size is a lower limit. Stiff vibrations are the harmonic ones above 1300 cm⁻¹, of the atoms around the reacting bonds alone. Bader's charges are left out where their basins were doubtful, and on a slab with covalent bonds between like atoms, where their signs can mislead. Löwdin's are on another scale, and are too positive by the electrons that their orbitals miss, as their mean shows. A slab's gap and edges are those of the whole thin slab at its k-points, surface states and underside included, so they aren't the material's own. Those points omit Γ, so they can overstate even the slab's gap, and serve only to compare states. Where a molecule has no bound empty level, its LUMO is a state of its box. The dipole is the whole cell's, and is positive where its positive end is on top.", "in_order": [{"state": "the surface before the step", "is": "a minimum", "energy_eV": 0.0, "lengths_Å": {"Cl162–H161": 2.68, "Ge12–H161": 1.52, "Ge11–Ge12": 4.43, "Ge11–Cl162": 2.19}, "stiff_vibrations_per_cm": [2051, 2073, 2142], "bonded_neighbours_Å": {"Ge11": "H145 1.54, Cl162 2.19, Ge23 2.43, Ge27 2.43", "Ge12": "H161 1.52, H146 1.54, Ge28 2.42, Ge24 2.42", "H161": "Ge12 1.52", "Cl162": "Ge11 2.19"}, "loewdin_charges_e": {"Ge11": 0.39, "Ge12": 0.17, "H161": -0.01, "Cl162": -0.27, "mean of all atoms": 0.03}, "gap_eV": {"r²SCAN+rVV10": 1.84, "HSE06-D3(BJ)": 2.24}, "band_edges_from_the_vacuum_eV": {"r²SCAN+rVV10": {"highest_filled": -5.19, "lowest_empty": -3.35}, "HSE06-D3(BJ)": {"highest_filled": -5.37, "lowest_empty": -3.13}}, "dipole_e_Å": 0.02}, {"state": "the path's start", "is": "a minimum", "energy_eV": 0.0, "lengths_Å": {"Cl162–H161": 2.69, "Ge12–H161": 1.52, "Ge11–Ge12": 4.42, "Ge11–Cl162": 2.19}}, {"state": "the saddle", "is": "a saddle", "energy_eV": 1.92, "lengths_Å": {"Cl162–H161": 1.46, "Ge12–H161": 1.94, "Ge11–Ge12": 3.34, "Ge11–Cl162": 2.84}, "angles_deg": {"Ge12–H161–Cl162": 172, "Ge11–Cl162–H161": 60}, "imaginary_wavenumber_per_cm": 431, "stiff_vibrations_per_cm": [1981, 2028], "bonded_neighbours_Å": {"Ge11": "H145 1.54, Ge23 2.41, Ge27 2.42", "Ge12": "H146 1.55, H161 1.94, Ge28 2.43, Ge24 2.43", "H161": "Cl162 1.46, Ge12 1.94", "Cl162": "H161 1.46"}, "loewdin_charges_e": {"Ge11": 0.32, "Ge12": -0.06, "H161": 0.15, "Cl162": -0.26, "mean of all atoms": 0.03}, "gap_eV": {"r²SCAN+rVV10": 1.09, "HSE06-D3(BJ)": 1.49}, "dipole_e_Å": -0.05}, {"state": "the path's end", "is": "a minimum", "energy_eV": 0.38, "lengths_Å": {"Cl162–H161": 1.29, "Ge12–H161": 2.89, "Ge11–Ge12": 2.49, "Ge11–Cl162": 4.06}, "stiff_vibrations_per_cm": [1976, 2069, 2805], "bonded_neighbours_Å": {"Ge11": "H145 1.54, Ge27 2.43, Ge23 2.43, Ge12 2.49", "Ge12": "H146 1.55, Ge28 2.43, Ge24 2.43, Ge11 2.49", "H161": "Cl162 1.29", "Cl162": "H161 1.29"}, "loewdin_charges_e": {"Ge11": 0.09, "Ge12": 0.08, "H161": 0.26, "Cl162": -0.19, "mean of all atoms": 0.03}, "gap_eV": {"r²SCAN+rVV10": 1.8, "HSE06-D3(BJ)": 2.19}, "dipole_e_Å": 0.08}, {"state": "the surface after the step", "is": "a minimum", "lengths_Å": {"Ge11–Ge12": 2.49}, "stiff_vibrations_per_cm": [2052, 2058], "bonded_neighbours_Å": {"Ge11": "H145 1.54, Ge23 2.43, Ge27 2.43, Ge12 2.49", "Ge12": "H146 1.54, Ge28 2.43, Ge24 2.43, Ge11 2.49"}, "loewdin_charges_e": {"Ge11": 0.1, "Ge12": 0.1, "mean of all atoms": 0.03}, "gap_eV": {"r²SCAN+rVV10": 1.8, "HSE06-D3(BJ)": 2.19}, "band_edges_from_the_vacuum_eV": {"r²SCAN+rVV10": {"highest_filled": -5.04, "lowest_empty": -3.24}, "HSE06-D3(BJ)": {"highest_filled": -5.22, "lowest_empty": -3.02}}, "dipole_e_Å": 0.22}, {"state": "the leaving gas", "is": "a molecule of HCl", "lengths_Å": {"Cl162–H161": 1.28}, "stiff_vibrations_per_cm": [2971], "bonded_neighbours_Å": {"H161": "Cl162 1.28", "Cl162": "H161 1.28"}, "loewdin_charges_e": {"H161": 0.28, "Cl162": -0.19, "mean of all atoms": 0.05}, "homo_lumo_gap_eV": {"r²SCAN+rVV10": 7.77, "HSE06-D3(BJ)": 8.29}}]}, "structures": {"about": "Positions in Å of the reacting groups and the atoms that hold them, with the vacuum along +z. The slab is periodic in its plane, so two bonded atoms may be printed a cell apart. The minima and saddles are r²SCAN+rVV10's.", "the path's start": "Ge11 7.53 7.88 15.47; Ge12 11.95 7.88 15.55; Ge23 7.94 5.87 14.17; Ge24 11.78 5.91 14.16; Ge27 7.95 9.89 14.17; Ge28 11.78 9.85 14.16; H145 6.01 7.88 15.76; H146 13.34 7.88 16.20; H161 10.91 7.88 16.66; Cl162 8.35 7.88 17.49", "the saddle": "Ge11 7.91 7.87 15.40; Ge12 11.25 7.90 15.59; Ge23 7.97 5.83 14.12; Ge24 11.73 5.96 14.20; Ge27 8.00 9.92 14.12; Ge28 11.73 9.82 14.19; H145 6.70 7.94 16.35; H146 12.37 7.92 16.66; H161 9.86 7.48 16.88; Cl162 8.93 7.02 17.92", "the path's end": "Ge11 8.59 7.89 15.44; Ge12 11.08 7.89 15.41; Ge23 7.99 5.90 14.17; Ge24 11.71 5.90 14.17; Ge27 7.99 9.85 14.15; Ge28 11.72 9.86 14.15; H145 8.05 7.90 16.88; H146 11.66 7.91 16.86; H161 10.67 6.82 18.06; Cl162 9.97 5.99 18.76"}, "run_times": ["relaxations with the learned potential PET-MAD and D3(BJ) (162 atoms): 30 s on 8 vCPUs (AMD EPYC).", "search for the step's paths with the learned potential PET-MAD and D3(BJ), 2 runs (162 atoms): 1,411 to 3,351 s each on 16 vCPUs (AMD EPYC).", "r²SCAN+rVV10 relaxation in our DFT code, with the learned potential PET-MAD choosing the steps, 3 runs (160 to 162 atoms): 105 to 707 s each on 16 vCPUs (AMD EPYC, Intel Xeon).", "r²SCAN+rVV10 single point in our DFT code, with a search for lower electronic states, 7 runs (160 to 162 atoms): 278 to 956 s each on 16 vCPUs (AMD EPYC, Intel Xeon).", "r²SCAN+rVV10 search for saddles and their ends in our DFT code, with the learned potential PET-MAD choosing the steps, 2 runs (162 atoms): 11,202 to 11,802 s each on 16 vCPUs (Intel Xeon).", "search for the lowest product with the learned potential PET-MAD and D3(BJ) (162 atoms): 185 s on 16 vCPUs (Intel Xeon).", "r²SCAN+rVV10 relaxation of a molecule in our DFT code, with the learned potential PET-MAD choosing the steps, 2 runs (2 atoms): 23 to 25 s each on 8 vCPUs (Intel Xeon).", "r²SCAN+rVV10 single point of a molecule in our DFT code, with a search for lower electronic states, 2 runs (2 atoms): 27 to 28 s each on 8 vCPUs (Intel Xeon).", "rev-vdW-DF2 single point of a molecule in our DFT code, with a search for lower electronic states, 2 runs (2 atoms): 26 to 80 s each on 8 vCPUs (Intel Xeon).", "RPBE single point of a molecule in our DFT code, with a search for lower electronic states, 2 runs (2 atoms): 15 to 45 s each on 8 vCPUs (Intel Xeon).", "HSE06-D3(BJ) single point of a molecule in our DFT code, with a search for lower electronic states, 2 runs (2 atoms): 16 to 91 s each on 8 vCPUs (Intel Xeon).", "ωB97M-V single point of a molecule in our DFT code, with a search for lower electronic states (2 atoms): 198 s on 8 vCPUs (Intel Xeon).", "rev-vdW-DF2 single point in our DFT code, with a search for lower electronic states, 2 runs (160 to 162 atoms): 146 to 277 s each on 16 vCPUs (AMD EPYC, Intel Xeon 6975P-C).", "RPBE single point in our DFT code, with a search for lower electronic states, 2 runs (160 to 162 atoms): 249 to 300 s each on 16 vCPUs (AMD EPYC, Intel Xeon).", "HSE06-D3(BJ) single point in our DFT code, with a search for lower electronic states (162 atoms): 34 s on one H200.", "ωB97M-V single point in our DFT code, with a search for lower electronic states (162 atoms): 103 s on one H200.", "a run of our DFT code that needed more memory, 3 runs (160 atoms): 701 to 1,947 s each on 16 vCPUs (Intel Xeon, Intel Xeon 6975P-C).", "HSE06-D3(BJ) single point in our DFT code, with a search for lower electronic states (160 atoms): 1,331 s on 32 vCPUs (AMD EPYC).", "ωB97M-V single point in our DFT code, with a search for lower electronic states (160 atoms): 4,160 s on 32 vCPUs (AMD EPYC).", "r²SCAN+rVV10 force constants by finite differences in our DFT code, 5 runs (160 to 162 atoms): 1,514 to 3,137 s each on 16 vCPUs (AMD EPYC, Intel Xeon, Intel Xeon 6975P-C).", "r²SCAN+rVV10 force constants by finite differences in our DFT code, 2 runs (2 atoms): 34 to 188 s each on 8 vCPUs (Intel Xeon).", "rev-vdW-DF2 single points on 3 structures in our DFT code, with a search for lower electronic states (162 atoms): 953 s on 16 vCPUs (Intel Xeon).", "RPBE single points on 3 structures in our DFT code, with a search for lower electronic states (162 atoms): 1,866 s on 16 vCPUs (Intel Xeon).", "HSE06-D3(BJ) single points on 3 structures in our DFT code, with a search for lower electronic states (162 atoms): 7,462 s on 32 vCPUs (Intel Xeon).", "single points of a molecule or a capped cluster in HSE06-D3(BJ), ωB97M-V, r²SCAN+rVV10, in a triple-zeta basis, in our DFT code, 3 runs (25 atoms): 30 to 54 s each on 16 vCPUs (AMD EPYC, Intel Xeon).", "single points of a molecule or a capped cluster in HSE06-D3(BJ), ωB97M-V, r²SCAN+rVV10, in a triple-zeta basis, in our DFT code, 2 runs (2 to 23 atoms): 6 to 61 s each on 8 vCPUs (AMD EPYC)."]}